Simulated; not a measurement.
{"formula": "Ti3GaN", "space_group": "P4/mbm", "property": "relaxed structure and formation energy", "method": {"name": "r²SCAN", "program": "dft", "known_error": "On compounds other than oxides and halides in our tests, it missed measured formation enthalpies by 0.06 eV per atom and volumes by 1.6% on average. Its competing phases and elements may have used any of our builds. Put on one zero, their energies agreed within 0.13 meV per atom in nine of ten, but about one magnetic run in fifty ended in another state."}, "notes": ["A learned potential took the relaxation's first steps, and DFT finished it. No distortion of lower symmetry was looked for, except any that an order of spins or orbitals brings, so the crystal may be unstable against one.", "The hull is built from a list of measured and predicted phases of these elements, in the same method. Most of those were relaxed by a learned potential and then loosely by DFT, which in a few left the potential's cell as it was.", "In our tests the cohesive energies of 22 transition metals missed by 0.4 eV per atom on average, and a compound carries its elements' errors in proportion.", "The states at the Fermi level are averaged over about 0.1 eV.", "A label such as Ti1 counts that element's sites, in the structure's order.", "The formation energy is relative to ω-Ti (lower in r²SCAN than its usual form), α-Ga and N₂ molecules."], "caution": "Some of these results are doubtful; see the notes after them.", "values": {"formation_energy_eV_per_atom": -1.101, "energy_above_hull_meV_per_atom": 75, "cohesive_energy_eV_per_atom": 5.44, "band_gap_eV": 0.0, "states_at_fermi_level_per_eV_per_atom": 0.58, "unenhanced_sommerfeld_coefficient_mJ_per_K2_per_mol_of_atoms": 1.36, "density_g_per_cm3": 5.52, "volume_Å3_per_atom": 13.67, "magnetic_order": "ferromagnetic", "kind_of_order_is_decided_in_this_method": false, "net_moment_μB_per_formula_unit": 0.39, "dimensions_of_bonding": 3, "is_polar": false, "nearest_neighbours_Å": {"Ti–N": 2.03, "Ti–Ga": 2.69}, "neighbours": {"Ti1": "2 N at 2.14 Å (180° apart), 4 Ga at 2.83 Å and 8 Ti at 2.95 Å", "Ti2": "2 N at 2.03 Å (159° apart), 4 Ga (2 at 2.69 and 2 at 3.19 Å) and 9 Ti (4 at 2.87, 4 at 2.95 and 1 at 3.27 Å)", "Ga": "12 Ti (4 at 2.69, 4 at 2.83 and 4 at 3.19 Å)", "N": "6 Ti (4 at 2.03 and 2 at 2.14 Å) [NTi₆ octahedron]"}, "shortest_distances_of_other_pairs_Å": {"Ga–Ga": 4.0}, "lowest_mixture_of_other_formulas": [{"formula": "Ti2N", "space_group": "P4_2/mnm", "share_of_atoms": 0.36, "formation_energy_eV_per_atom": -1.458, "structure_is_from": "the Materials Project"}, {"formula": "Ti5Ga3", "space_group": "I4/mcm", "share_of_atoms": 0.32, "formation_energy_eV_per_atom": -0.507, "structure_is_from": "the Materials Project"}, {"formula": "Ti2GaN", "space_group": "P6_3/mmc", "share_of_atoms": 0.32, "formation_energy_eV_per_atom": -1.325, "structure_is_from": "the Materials Project"}], "energy_above_that_mixture_meV_per_atom": 11}, "structure": {"cell": {"a": 5.655, "c": 4.273}, "sites": [["Ti", "2a", 0, 0, 0], ["Ti", "4h", 0.2043, 0.7043, 0.5], ["Ga", "2d", 0, 0.5, 0], ["N", "2b", 0, 0, 0.5]], "relaxed_in": "r²SCAN", "before_relaxation": {"source": "a calculated one from the Open Quantum Materials Database", "space_group": "P4/mbm", "cell": {"a": 5.715, "c": 4.232}, "sites": [["Ti", "2a", 0, 0, 0], ["Ti", "4h", 0.2103, 0.7103, 0.5], ["Ga", "2d", 0, 0.5, 0], ["N", "2b", 0, 0, 0.5]]}}, "notes_on_the_results": {"notes": ["The crystal lies 75 meV per atom above another structure of this formula, one from OQMD in space group Cmcm. That structure has a formation energy of −1.175 eV per atom and 13.5 Å³ per atom, and is listed with 10 atoms in its primitive cell. On its own mesh of k-points, that structure's gap is zero in r²SCAN.", "The magnetic order is undecided, since the lowest states are too close to rank with confidence. DFT often gives a metal weak moments that the real one lacks, so this one's may not be real."]}, "run_times": {"relaxation_and_ground_state": ["The learned potential PET-MAD, first guess at the structure, which DFT may not use (10 atoms): 11 s on 4 vCPUs (Intel Xeon).", "r²SCAN single point, 10 runs: from 7 s (10 atoms, 250 k-points, light settings) to 35 s (20 atoms, 128 k-points, spin-polarised, light settings) on 4 vCPUs (AMD EPYC), summing to 2.9 min.", "r²SCAN single point, 7 runs (spin-polarised): from 11 s (10 atoms, 686 k-points) to 37 s (20 atoms, 384 k-points) on 16 vCPUs (AMD EPYC), summing to 2.7 min.", "r²SCAN relaxation (10 atoms, 300 k-points, spin-polarised, 6 steps): 18 s on 16 vCPUs (AMD EPYC).", "r²SCAN single point with band energies (10 atoms, 768 k-points, bands at 156 k-points, spin-polarised): 15 s on 16 vCPUs (AMD EPYC).", "Together these used 64 vCPU-minutes."]}}